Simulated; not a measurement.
{"subject": "Diffusion of Ni in place of Si, with one Si vacancy, along the (112)[1-10] symmetric tilt boundary of WSi2 (C11b)", "series": ["Vacancies, alone or with a guest, diffusing along the (112)[1-10] symmetric tilt boundary of WSi2 (C11b), in which the moving element changes", "Diffusion of Ni in place of Si, with one Si vacancy, along grain boundaries of WSi2 (C11b), in which the boundary changes"], "method": "Plane-wave PAW r²SCAN, at a cutoff of 480 eV, with no spin–orbit coupling, zero-point energy, tunnelling or entropy. The periodic cell has 168 sites and one defect, 9.1 Å from its images. Its size is fixed, as are the atoms at its second boundary, 14.1 Å away. The perfect crystal's cell has 81 sites, and meshes that are about as dense. A learned potential proposed the defect's forms and the hops between them, some of several atoms at once, within about 4.5 Å of the boundary. An optimiser of ours then relaxed on r²SCAN's forces the forms that might be lowest, and the forms and saddles of the lowest routes, aiming at 0.03 eV/Å, on 5 k-points and with a Gaussian smearing of 0.25 eV. It passed by those of the host's hops that the potential, corrected by the case's DFT results, put about 0.3 eV or more under their route's top. Hops in which atoms pass from site to site in a ring round the cell, or that take an antisite about half its width from the rest of the defect, were left out. Each relaxed hop was traced from end to end, in steps that move no atom by more than about 1 Å, so a short one may have no points but its ends and its top. No frequencies were calculated. Each energy is a single point on 24 k-points, with a search for lower electronic states, extrapolated from a smearing of 0.15 eV. There the program solves a few k-points and interpolates to the rest, and the search's trials take a coarser mesh. The other methods are such single points on r²SCAN's deciding structures, on 24 k-points, scaled to their own volume of WSi2: PBEsol (360 eV, lengths × 0.9988) and RPBE (360 eV, lengths × 1.011). Lengths, charges and moments are r²SCAN's. A route is a chain of hops that carries Ni on without end, at least partly along the named direction, and its migration barrier is its highest point over that defect's lowest form. A guest and its vacancy or extra atom travel together, within about half the cell's width, so routes on which they part are left out. Of the host's atoms only Si was sent from site to site, so forms and routes with antisites weren't sought, though any that turned up count. They could raise or lower the barrier. Each migration barrier counts from the lowest state in its own cell, so where the boundary binds the mover it can have a higher one than the crystal and still carry more.", "known_errors": "In random cases without a gap, a second search, twice as hard and on another potential, changed the easiest direction's value by 0.03 eV on average (2% of the mean value), and by over 0.1 eV in 4 of 32, and the other direction's by 0.02 eV on average (1% of the mean value), and by over 0.1 eV in 3 of 32. In tests, mostly of metals' grain boundaries, a new search in a cell of about twice the area changed the easiest direction's value by 0.15 eV on average (8% of the mean value), and by over 0.1 eV in 7 of 12, and the other direction's by 0.13 eV on average (6% of the mean value), and by over 0.1 eV in 3 of 11. One ordered boundary or interface at 0 K isn't a real one, which is more disordered and has many routes. In MoSi2 and WSi2 a defect's energy can converge slowly with the cell's size. So a weak binding's sign may differ at a lower coverage. For Si sites at this twin the two cells' errors mostly cancel, so the perfect crystal's usual cell is kept. ", "lab_check": "Too few measurements could be compared to pass or fail our migration barriers in conducting compounds. The mean error of r²SCAN was 1.56 eV for 3 loosely measured activation energies of guests in films of TiN (205% of their size, with all of ours too high). Such measurements disagree widely, and a film may have open gaps between its grains.", "clean_boundary": {"method": "r²SCAN", "crystal": "C11b", "disorientation_deg": 60.27, "energy_J_m2": 1.663, "excess_volume_A": 0.39, "work_of_separation_J_m2": 3.43, "roomiest_hole_radius_A": 2.3, "roomiest_hole_radius_in_the_bulk_A": 1.74, "repeat_in_coincidence_cells": 1, "found_by": "A search of 8,055 trials on interatomic potentials, ranked by the learned PET-MAD, varied the grains' slide, the boundary's number of atoms and its repeat, at the crystal's composition. r²SCAN relaxed the lowest candidates, and this is the lowest of those that ended soundly, or the simplest that ties with it. Another form lies within 3% of its energy."}, "doubts": ["Some of these results are doubtful; see the notes after them."], "in_the_perfect_crystal": [{"defect": "Ni in place of Si, with one Si vacancy", "searched": {"PET-MAD": {"starts": 42, "forms": 12, "paths": 22}, "r²SCAN": {"forms": 8, "paths": 2}}, "forms": [{"form": "A", "Ni": {"neighbours_A": {"Si": [2.47, 2.48, 2.48, 2.48, 2.55, 3.17, 3.17, 3.18, 3.18], "W": [2.61, 2.68, 2.68, 2.68, 2.69]}, "next_atom_beyond_those_A": 4.1, "Voronoi_volume_A3": 12.8, "from_the_nearest_Si_site_A": 0.07, "Bader_charge_e": -0.28, "moment_muB": 0.0}, "emptiest_Si_site_before_it_was_emptied": {"neighbours_A": {"Si": [2.58, 2.63, 2.63, 2.63, 2.63, 3.21, 3.21, 3.21, 3.21], "W": [2.61, 2.61, 2.61, 2.61, 2.61]}, "next_atom_beyond_those_A": 4.12, "Voronoi_volume_A3": 13.4}, "nearest_atom_to_that_site_now_A": 2.44, "Ni_to_that_A": 6.45, "over_the_lowest_form_eV": {"r²SCAN": 0.0}}, {"form": "B", "Ni": {"neighbours_A": {"Si": [2.47, 2.47, 2.49, 2.49, 2.55, 3.18, 3.18, 3.19, 3.19], "W": [2.62, 2.63, 2.68, 2.68, 2.69]}, "next_atom_beyond_those_A": 4.11, "Voronoi_volume_A3": 12.8, "from_the_nearest_Si_site_A": 0.06, "Bader_charge_e": -0.28, "moment_muB": 0.0}, "emptiest_Si_site_before_it_was_emptied": {"neighbours_A": {"Si": [2.58, 2.63, 2.63, 2.63, 2.63, 3.21, 3.21, 3.21, 3.21], "W": [2.61, 2.61, 2.61, 2.61, 2.61]}, "next_atom_beyond_those_A": 4.12, "Voronoi_volume_A3": 13.4}, "nearest_atom_to_that_site_now_A": 2.46, "Ni_to_that_A": 5.25, "over_the_lowest_form_eV": {"r²SCAN": 0.03}}, {"form": "C", "Ni": {"neighbours_A": {"Si": [2.48, 2.48, 2.48, 2.48, 2.54, 3.18, 3.18, 3.19, 3.19], "W": [2.62, 2.69, 2.69, 2.69, 2.69]}, "next_atom_beyond_those_A": 4.06, "Voronoi_volume_A3": 12.9, "from_the_nearest_Si_site_A": 0.07, "Bader_charge_e": -0.28, "moment_muB": 0.17}, "emptiest_Si_site_before_it_was_emptied": {"neighbours_A": {"Si": [2.58, 2.63, 2.63, 2.63, 2.63, 3.21, 3.21, 3.21, 3.21], "W": [2.61, 2.61, 2.61, 2.61, 2.61]}, "next_atom_beyond_those_A": 4.12, "Voronoi_volume_A3": 13.4}, "nearest_atom_to_that_site_now_A": 2.45, "Ni_to_that_A": 6.36, "over_the_lowest_form_eV": {"r²SCAN": 0.07}}, {"form": "D", "Ni": {"neighbours_A": {"Si": [2.43, 2.43, 2.58, 2.6, 3.02, 3.02], "W": [2.62, 2.62, 2.7, 2.7, 2.78]}, "next_atom_beyond_those_A": 3.27, "Voronoi_volume_A3": 14.5, "from_the_nearest_Si_site_A": 0.15, "Bader_charge_e": -0.18, "moment_muB": 0.46}, "emptiest_Si_site_before_it_was_emptied": {"neighbours_A": {"Si": [2.58, 2.63, 2.63, 2.63, 2.63, 3.21, 3.21, 3.21, 3.21], "W": [2.61, 2.61, 2.61, 2.61, 2.61]}, "next_atom_beyond_those_A": 4.12, "Voronoi_volume_A3": 13.4}, "nearest_atom_to_that_site_now_A": 2.46, "Ni_to_that_A": 2.48, "over_the_lowest_form_eV": {"r²SCAN": 0.16}}, {"form": "E", "Ni": {"neighbours_A": {"Si": [2.4, 2.41, 2.49, 2.54, 2.54], "W": [2.64, 2.64, 2.67, 2.72, 2.72]}, "next_atom_beyond_those_A": 3.17, "Voronoi_volume_A3": 12.9, "from_the_nearest_Si_site_A": 0.1, "Bader_charge_e": -0.33, "moment_muB": 0.26}, "emptiest_Si_site_before_it_was_emptied": {"neighbours_A": {"Si": [2.58, 2.63, 2.63, 2.63, 2.63, 3.21, 3.21, 3.21, 3.21], "W": [2.61, 2.61, 2.61, 2.61, 2.61]}, "next_atom_beyond_those_A": 4.12, "Voronoi_volume_A3": 13.4}, "nearest_atom_to_that_site_now_A": 2.44, "Ni_to_that_A": 3.12, "over_the_lowest_form_eV": {"r²SCAN": 0.33}}], "main_hops": [{"hop": 1, "between_forms": ["D", "D"], "atoms_that_move_A": [["Ni", 2.33]], "Ni_at_the_top": {"neighbours_A": {"Si": [2.44, 2.45, 2.65, 2.65, 3.0, 3.05], "W": [2.46, 2.48, 2.92, 2.92]}, "next_atom_beyond_those_A": 3.51, "Voronoi_volume_A3": 15.8, "Bader_charge_e": -0.08, "moment_muB": 0.55}, "top_over_its_two_ends_eV": {"r²SCAN": [0.29, 0.29]}, "top_over_the_lowest_form_eV": {"r²SCAN": 0.45}}, {"hop": 2, "between_forms": ["E", "D"], "atoms_that_move_A": [["Si", 2.31]], "Si_at_the_top": {"neighbours_A": {"Si": [2.36], "W": [2.39, 2.44], "Ni": [2.39]}, "next_atom_beyond_those_A": 2.76, "Voronoi_volume_A3": 16.1, "Bader_charge_e": 0.07, "moment_muB": 0.0}, "top_over_its_two_ends_eV": {"r²SCAN": [0.21, 0.37]}, "top_over_the_lowest_form_eV": {"r²SCAN": 0.53}}], "lowest_route_in_any_direction": {"hops_in_a_repeat": 10, "repeat_A": 4.54, "highest_hop": 2, "migration_barrier_eV": {"r²SCAN": 0.53, "PBEsol": 0.54, "RPBE": 0.47}}}], "at_the_boundary": [{"defect": "Ni in place of Si, with one Si vacancy", "searched": {"PET-MAD": {"starts": 96, "forms": 148, "paths": 1334}, "r²SCAN": {"forms": 67, "paths": 48, "further_tops_looked_at": 57}}, "forms": [{"form": "A", "Ni": {"height_A": 0.01, "neighbours_A": {"Si": [2.18, 2.2, 2.21]}, "next_atom_beyond_those_A": 2.51, "Voronoi_volume_A3": 13.5, "from_the_nearest_Si_site_A": 1.81, "Bader_charge_e": -0.8, "moment_muB": 0.0}, "emptiest_Si_site_before_it_was_emptied": {"height_A": 1.12, "neighbours_A": {"Si": [2.24, 2.44, 2.61, 2.61, 3.0, 3.0], "W": [2.46, 2.56, 2.73, 2.73]}, "next_atom_beyond_those_A": 3.58, "Voronoi_volume_A3": 14.0}, "nearest_atom_to_that_site_now_A": 1.63, "Ni_to_that_A": 3.51, "host_atoms_well_off_their_sites": 1, "over_the_lowest_form_eV": {"r²SCAN": 0.0}}, {"form": "B", "Ni": {"height_A": 0.0, "neighbours_A": {"Si": [2.18, 2.21, 2.21]}, "next_atom_beyond_those_A": 2.51, "Voronoi_volume_A3": 13.5, "from_the_nearest_Si_site_A": 1.81, "moment_muB": 0.0}, "emptiest_Si_site_before_it_was_emptied": {"height_A": 1.12, "neighbours_A": {"Si": [2.24, 2.44, 2.61, 2.61, 3.0, 3.0], "W": [2.46, 2.56, 2.73, 2.73]}, "next_atom_beyond_those_A": 3.58, "Voronoi_volume_A3": 14.0}, "nearest_atom_to_that_site_now_A": 1.37, "Ni_to_that_A": 1.81, "host_atoms_well_off_their_sites": 2, "over_the_lowest_form_eV": {"r²SCAN": 0.04}}, {"form": "C", "Ni": {"height_A": 0.03, "neighbours_A": {"Si": [2.18, 2.18, 2.18, 2.18], "W": [2.52, 2.55, 2.58, 2.76]}, "next_atom_beyond_those_A": 3.28, "Voronoi_volume_A3": 11.9, "from_the_nearest_Si_site_A": 1.83, "moment_muB": 0.0}, "emptiest_Si_site_before_it_was_emptied": {"height_A": 1.12, "neighbours_A": {"Si": [2.24, 2.44, 2.61, 2.61, 3.0, 3.0], "W": [2.46, 2.56, 2.73, 2.73]}, "next_atom_beyond_those_A": 3.58, "Voronoi_volume_A3": 14.0}, "nearest_atom_to_that_site_now_A": 1.63, "Ni_to_that_A": 3.5, "host_atoms_well_off_their_sites": 1, "over_the_lowest_form_eV": {"r²SCAN": 0.22}}, {"form": "D", "Ni": {"height_A": 1.61, "neighbours_A": {"Si": [2.18, 2.19, 2.19, 2.3, 2.4], "W": [2.55, 2.64, 2.71]}, "next_atom_beyond_those_A": 2.91, "Voronoi_volume_A3": 11.5, "from_the_nearest_Si_site_A": 1.16, "Bader_charge_e": -0.98, "moment_muB": 0.0}, "emptiest_Si_site_before_it_was_emptied": {"height_A": 1.12, "neighbours_A": {"Si": [2.24, 2.44, 2.61, 2.61, 3.0, 3.0], "W": [2.46, 2.56, 2.73, 2.73]}, "next_atom_beyond_those_A": 3.58, "Voronoi_volume_A3": 14.0}, "nearest_atom_to_that_site_now_A": 1.77, "Ni_to_that_A": 3.54, "host_atoms_well_off_their_sites": 2, "over_the_lowest_form_eV": {"r²SCAN": 0.44}}, {"form": "E", "Ni": {"height_A": 1.19, "neighbours_A": {"Si": [2.12, 2.28, 2.41, 2.62, 2.72], "W": [2.48, 2.59]}, "next_atom_beyond_those_A": 2.75, "Voronoi_volume_A3": 12.9, "from_the_nearest_Si_site_A": 0.17, "moment_muB": 0.0}, "emptiest_Si_site_before_it_was_emptied": {"height_A": 1.12, "neighbours_A": {"Si": [2.24, 2.44, 2.61, 2.61, 3.0, 3.0], "W": [2.46, 2.56, 2.73, 2.73]}, "next_atom_beyond_those_A": 3.58, "Voronoi_volume_A3": 14.0}, "nearest_atom_to_that_site_now_A": 1.66, "Ni_to_that_A": 5.12, "over_the_lowest_form_eV": {"r²SCAN": 0.59}}, {"form": "F", "Ni": {"height_A": 0.01, "neighbours_A": {"Si": [2.13], "W": [2.4, 2.4, 2.47, 2.49]}, "next_atom_beyond_those_A": 3.33, "Voronoi_volume_A3": 15.2, "from_the_nearest_Si_site_A": 1.72, "Bader_charge_e": -0.8, "moment_muB": 0.11}, "emptiest_Si_site_before_it_was_emptied": {"height_A": 1.12, "neighbours_A": {"Si": [2.24, 2.44, 2.61, 2.61, 3.0, 3.0], "W": [2.46, 2.56, 2.73, 2.73]}, "next_atom_beyond_those_A": 3.58, "Voronoi_volume_A3": 14.0}, "nearest_atom_to_that_site_now_A": 1.56, "Ni_to_that_A": 5.66, "host_atoms_well_off_their_sites": 1, "over_the_lowest_form_eV": {"r²SCAN": 1.06}}], "main_hops": [{"hop": 1, "between_forms": ["one that isn't listed", "A"], "atoms_that_move_A": [["Si", 1.65], ["Si", 1.6]], "Si_at_the_top": {"height_A": 0.81, "neighbours_A": {"Si": [2.35, 2.38, 2.59, 2.85, 2.87], "W": [2.35, 2.48, 2.78]}, "next_atom_beyond_those_A": 3.14, "Voronoi_volume_A3": 14.9, "Bader_charge_e": -0.03, "moment_muB": -0.0}, "top_over_the_lowest_form_eV": {"r²SCAN": 1.5}}, {"hop": 2, "between_forms": ["one that isn't listed", "one that isn't listed"], "atoms_that_move_A": [["Si", 2.4], ["Si", 1.92], ["Ni", 1.23], ["Si", 1.1]], "Ni_at_the_top": {"height_A": 1.34, "neighbours_A": {"Si": [2.22, 2.24, 2.25, 2.28, 2.39], "W": [2.5, 2.61, 2.64]}, "next_atom_beyond_those_A": 3.21, "Voronoi_volume_A3": 11.8, "moment_muB": 0.0}, "top": "A saddle that converged only to 0.20 eV/Å.", "top_over_the_lowest_form_eV": {"r²SCAN": 1.53}}, {"hop": 3, "between_forms": ["D", "C"], "atoms_that_move_A": [["Ni", 2.05], ["Si", 1.68], ["Si", 1.67]], "Ni_at_the_top": {"height_A": 0.72, "neighbours_A": {"Si": [2.17, 2.21, 2.33, 2.34], "W": [2.53, 2.58]}, "next_atom_beyond_those_A": 2.82, "Voronoi_volume_A3": 12.8, "moment_muB": 0.0}, "top_over_its_two_ends_eV": {"r²SCAN": [1.14, 1.36]}, "top_over_the_lowest_form_eV": {"r²SCAN": 1.58}}, {"hop": 4, "between_forms": ["A", "E"], "atoms_that_move_A": [["Ni", 1.86], ["Si", 1.19]], "Ni_at_the_top": {"height_A": 0.64, "neighbours_A": {"Si": [2.05, 2.15]}, "next_atom_beyond_those_A": 2.41, "Voronoi_volume_A3": 14.1, "Bader_charge_e": -0.82, "moment_muB": 0.0}, "top_over_its_two_ends_eV": {"r²SCAN": [1.66, 1.07]}, "top_over_the_lowest_form_eV": {"r²SCAN": 1.66}}, {"hop": 5, "between_forms": ["F", "E"], "atoms_that_move_A": [["Ni", 1.73], ["Si", 1.25]], "Ni_at_the_top": {"height_A": 0.64, "neighbours_A": {"Si": [2.1, 2.62, 2.77, 2.79], "W": [2.39, 2.42, 2.81]}, "next_atom_beyond_those_A": 3.21, "Voronoi_volume_A3": 15.3, "Bader_charge_e": -0.6, "moment_muB": 0.34}, "top_over_its_two_ends_eV": {"r²SCAN": [0.63, 1.1]}, "top_over_the_lowest_form_eV": {"r²SCAN": 1.69}}], "lowest_route_along_[1-10]": {"hops_in_a_repeat": 32, "repeat_A": {"[1-10]": 9.08, "[11-1]": 0.0}, "highest_hop": 3, "migration_barrier_eV": {"r²SCAN": 1.58, "PBEsol": 1.54, "RPBE": 1.44}}, "lowest_route_along_[11-1]": {"hops_in_a_repeat": 10, "repeat_A": {"[1-10]": 0.0, "[11-1]": 4.51}, "highest_hop": 5, "migration_barrier_eV": {"r²SCAN": 1.69, "PBEsol": 1.68, "RPBE": 1.59}}}], "result": {"in the perfect crystal": {"migration_barrier_eV": {"r²SCAN": 0.53, "PBEsol": 0.54, "RPBE": 0.47}}, "along [1-10]": {"migration_barrier_eV": {"r²SCAN": 1.58, "PBEsol": 1.54, "RPBE": 1.44}}, "along [11-1]": {"migration_barrier_eV": {"r²SCAN": 1.69, "PBEsol": 1.68, "RPBE": 1.59}}, "segregation_energy_eV_negative_if_bound": {"r²SCAN": -2.27, "PBEsol": -2.35, "RPBE": -2.06}, "easiest_top_over_the_lowest_state_in_the_perfect_crystal_eV": {"r²SCAN": -0.69, "PBEsol": -0.82, "RPBE": -0.62}, "easiest_direction_less_the_perfect_crystal_eV": {"r²SCAN": 1.05, "PBEsol": 0.99, "RPBE": 0.97}, "agreement": "The methods agree on the sign. In r²SCAN, PBEsol and RPBE the migration barrier is higher along the boundary. They span 0.08 eV, or 8% of the largest.", "with_the_segregation_energy_counted": {"about": "That difference plus the segregation energy is the change in the activation energy of the flux that this defect carries, while it's dilute and in equilibrium with the perfect crystal. A strongly bound one soon fills its sites, and then gains less. Another defect may carry more.", "easiest_direction_less_the_perfect_crystal_eV": {"r²SCAN": -1.22, "PBEsol": -1.36, "RPBE": -1.09}, "agreement": "The methods agree on the sign. In r²SCAN, PBEsol and RPBE that flux has a lower activation energy along the boundary. They span 0.27 eV, or 20% of the largest."}, "log10_rates": {"about": "The common logarithm of (kT/h) exp(−E/kT), per second, with that migration barrier as E. The prefactor is assumed, and entropies and correlation are left out, so it may be off by a few powers of ten. It's for a defect that is already there.", "at_100_C": {"easiest direction": {"r²SCAN": -8.4, "PBEsol": -7.9, "RPBE": -6.6, "spread": 1.8}, "perfect crystal": {"r²SCAN": 5.7, "PBEsol": 5.6, "RPBE": 6.5, "spread": 0.9}}, "at_400_C": {"easiest direction": {"r²SCAN": 1.3, "PBEsol": 1.6, "RPBE": 2.4, "spread": 1.1}, "perfect crystal": {"r²SCAN": 9.2, "PBEsol": 9.1, "RPBE": 9.6, "spread": 0.5}}}}, "structures": {"of": "Ni in place of Si, with one Si vacancy, at the boundary, relaxed in r²SCAN", "cell_A": [[9.0838, 0.0, 0.0], [4.5419, 9.0292, 0.0], [0.0, 0.0, 28.2656]], "boundary_at_z_A": 14.13, "symbols": "W W W W Si Si Si Si Si Si Si Si Si Si Si Si Si Si Si Si W W W W W W W W W W W W W W W W W W W W W W W W W W W W W W W W W W W W W W W W W W W W W W W W W W W W Si Si Si Si Si Si Si Si Si Si Si Si Si Si Si Si Si Si Si Si Si Si Si Si Si Si Si Si Si Si Si Si Si Si Si Si Si Si Si Si Si Si Si Si Si Si Si Si Si Si Si Si Si Si Si Si Si Si Si Si Si Si Si Si Si Si Si Si Si Si Si Si Si Si Si Si Si Si Si Si Si Si Si Si Si Si Si Si Si Si Si Si Si Si Ni", "lowest_form_A": [[1.14, 0.5, 0.0], [5.68, 0.5, 0.0], [5.68, 5.01, 0.0], [10.22, 5.01, 0.0], [3.41, 3.99, 1.12], [1.14, 2.72, 1.34], [1.14, 2.72, 26.92], [3.41, 3.99, 27.15], [7.95, 3.99, 1.12], [5.68, 2.72, 1.34], [5.68, 2.72, 26.92], [7.95, 3.99, 27.15], [7.95, 8.51, 1.12], [5.68, 7.23, 1.34], [5.68, 7.23, 26.92], [7.95, 8.51, 27.15], [12.49, 8.51, 1.12], [10.22, 7.23, 1.34], [10.22, 7.23, 26.92], [12.49, 8.51, 27.15], [3.41, 1.68, 2.22], [1.14, 2.81, 4.12], [3.41, 3.95, 6.13], [1.14, 0.57, 8.05], [3.4, 1.7, 10.05], [1.12, 2.81, 11.92], [3.31, 3.96, 14.16], [1.12, 2.79, 16.36], [3.4, 1.68, 18.21], [1.14, 0.55, 20.21], [3.41, 3.94, 22.14], [1.14, 2.8, 24.15], [3.41, 1.68, 26.04], [7.95, 1.68, 2.22], [5.68, 2.81, 4.12], [7.94, 3.95, 6.13], [5.68, 0.57, 8.09], [7.95, 1.7, 10.06], [5.67, 2.84, 11.95], [8.02, 3.92, 14.16], [5.68, 2.86, 16.29], [7.95, 1.68, 18.21], [5.68, 0.56, 20.18], [7.95, 3.94, 22.14], [5.68, 2.8, 24.14], [7.95, 1.68, 26.04], [7.95, 6.19, 2.22], [5.68, 7.32, 4.12], [7.95, 8.46, 6.13], [5.67, 5.08, 8.08], [7.95, 6.22, 10.06], [5.68, 7.36, 11.94], [7.84, 8.44, 14.13], [5.68, 7.3, 16.28], [7.95, 6.2, 18.21], [5.68, 5.07, 20.19], [7.95, 8.45, 22.13], [5.68, 7.32, 24.14], [7.95, 6.19, 26.04], [12.49, 6.19, 2.22], [10.22, 7.33, 4.12], [12.49, 8.47, 6.13], [10.22, 5.08, 8.06], [12.49, 6.21, 10.06], [10.22, 7.3, 11.97], [12.69, 8.39, 14.13], [10.22, 7.29, 16.3], [12.49, 6.2, 18.21], [10.22, 5.07, 20.21], [12.49, 8.46, 22.13], [10.22, 7.32, 24.15], [12.49, 6.19, 26.04], [1.14, 0.54, 2.78], [3.41, 3.95, 3.57], [3.41, 1.69, 4.78], [1.13, 0.55, 5.45], [1.13, 2.83, 6.75], [3.41, 1.69, 7.44], [3.41, 3.97, 8.77], [1.13, 2.82, 9.4], [1.12, 0.52, 10.6], [3.43, 3.98, 11.47], [3.33, 1.73, 12.66], [1.14, 0.49, 15.26], [3.34, 1.71, 15.6], [3.41, 3.96, 16.84], [1.12, 0.52, 17.66], [1.13, 2.81, 18.87], [3.41, 3.95, 19.5], [3.41, 1.67, 20.82], [1.13, 2.82, 21.52], [1.14, 0.54, 22.81], [3.41, 1.68, 23.48], [3.41, 3.94, 24.69], [1.14, 0.54, 25.48], [5.68, 0.55, 2.79], [7.95, 3.95, 3.57], [7.95, 1.69, 4.78], [5.68, 0.55, 5.47], [5.68, 2.83, 6.76], [7.94, 1.69, 7.45], [7.94, 3.97, 8.78], [5.68, 2.82, 9.42], [5.68, 0.61, 10.82], [7.9, 3.97, 11.48], [10.22, 0.52, 13.01], [7.86, 1.71, 12.82], [5.77, -0.26, 14.13], [7.86, 1.69, 15.44], [7.93, 3.95, 16.83], [5.69, 0.58, 17.46], [5.68, 2.81, 18.84], [7.94, 3.95, 19.5], [7.95, 1.68, 20.81], [5.68, 2.82, 21.5], [5.68, 0.54, 22.8], [7.95, 1.68, 23.48], [7.95, 3.94, 24.69], [5.68, 0.54, 25.48], [5.68, 5.06, 2.79], [7.95, 8.46, 3.57], [7.95, 6.2, 4.78], [5.68, 5.07, 5.46], [5.68, 7.34, 6.76], [7.94, 6.2, 7.46], [7.96, 8.48, 8.77], [5.68, 7.32, 9.42], [7.98, 8.46, 11.44], [7.84, 6.21, 12.82], [5.68, 5.09, 10.79], [5.68, 4.94, 14.64], [7.89, 6.22, 15.44], [7.98, 8.45, 16.82], [5.68, 5.06, 17.51], [5.68, 7.3, 18.84], [7.96, 8.46, 19.5], [7.95, 6.19, 20.81], [5.68, 7.33, 21.51], [5.68, 5.06, 22.8], [7.95, 6.19, 23.48], [7.95, 8.45, 24.69], [5.68, 5.05, 25.48], [10.22, 5.06, 2.78], [12.49, 8.46, 3.57], [12.49, 6.2, 4.78], [10.22, 5.07, 5.45], [10.22, 7.35, 6.76], [12.49, 6.21, 7.46], [12.48, 8.48, 8.77], [10.22, 7.36, 9.44], [10.21, 5.09, 10.63], [12.46, 8.47, 11.45], [12.6, 6.19, 12.82], [10.21, 5.0, 13.02], [10.2, 4.98, 15.25], [12.55, 6.2, 15.45], [12.47, 8.45, 16.82], [10.22, 5.08, 17.64], [10.22, 7.35, 18.84], [12.48, 8.46, 19.5], [12.49, 6.19, 20.81], [10.22, 7.33, 21.51], [10.22, 5.06, 22.81], [12.49, 6.2, 23.48], [12.49, 8.45, 24.69], [10.22, 5.06, 25.48], [4.99, 1.78, 14.12]], "top_of_the_easiest_route_A": [[1.14, 0.5, 0.0], [5.68, 0.5, 0.0], [5.68, 5.01, 0.0], [10.22, 5.01, 0.0], [3.41, 3.99, 1.12], [1.14, 2.72, 1.34], [1.14, 2.72, 26.92], [3.41, 3.99, 27.15], [7.95, 3.99, 1.12], [5.68, 2.72, 1.34], [5.68, 2.72, 26.92], [7.95, 3.99, 27.15], [7.95, 8.51, 1.12], [5.68, 7.23, 1.34], [5.68, 7.23, 26.92], [7.95, 8.51, 27.15], [12.49, 8.51, 1.12], [10.22, 7.23, 1.34], [10.22, 7.23, 26.92], [12.49, 8.51, 27.15], [3.41, 1.68, 2.22], [1.14, 2.82, 4.13], [3.41, 3.97, 6.14], [1.13, 0.59, 8.08], [3.4, 1.72, 10.06], [1.14, 2.77, 12.03], [3.44, 3.9, 14.16], [1.16, 2.8, 16.3], [3.41, 1.66, 18.2], [1.13, 0.53, 20.17], [3.41, 3.92, 22.13], [1.13, 2.8, 24.14], [3.4, 1.67, 26.04], [7.95, 1.68, 2.22], [5.68, 2.82, 4.12], [7.95, 3.97, 6.14], [5.68, 0.59, 8.05], [7.95, 1.73, 10.07], [5.68, 2.79, 11.94], [8.2, 3.77, 14.21], [5.69, 2.74, 16.32], [7.94, 1.65, 18.2], [5.68, 0.53, 20.2], [7.94, 3.92, 22.13], [5.68, 2.8, 24.14], [7.95, 1.67, 26.04], [7.95, 6.2, 2.22], [5.68, 7.33, 4.12], [7.95, 8.48, 6.13], [5.67, 5.1, 8.09], [7.95, 6.24, 10.02], [5.59, 7.44, 11.96], [8.04, 8.44, 14.09], [5.64, 7.34, 16.3], [7.96, 6.17, 18.2], [5.67, 5.05, 20.17], [7.94, 8.44, 22.13], [5.68, 7.31, 24.14], [7.95, 6.19, 26.04], [12.49, 6.2, 2.22], [10.22, 7.33, 4.12], [12.49, 8.48, 6.13], [10.23, 5.09, 8.1], [12.5, 6.23, 10.07], [10.26, 7.43, 11.87], [12.42, 8.41, 14.11], [10.19, 7.26, 16.25], [12.47, 6.18, 18.21], [10.22, 5.05, 20.2], [12.49, 8.44, 22.13], [10.22, 7.31, 24.14], [12.49, 6.19, 26.04], [1.14, 0.55, 2.79], [3.41, 3.95, 3.58], [3.41, 1.7, 4.79], [1.14, 0.57, 5.47], [1.14, 2.84, 6.78], [3.4, 1.71, 7.46], [3.41, 3.98, 8.8], [1.13, 2.84, 9.47], [1.14, 0.61, 10.78], [3.4, 3.94, 11.49], [3.35, 1.7, 12.81], [1.13, 0.46, 13.61], [3.34, 1.66, 15.44], [3.46, 3.89, 16.85], [1.13, 0.55, 17.49], [1.14, 2.78, 18.84], [3.4, 3.93, 19.5], [3.4, 1.66, 20.81], [1.13, 2.8, 21.5], [1.13, 0.53, 22.79], [3.4, 1.67, 23.48], [3.4, 3.93, 24.69], [1.13, 0.54, 25.48], [5.68, 0.55, 2.79], [7.95, 3.95, 3.58], [7.95, 1.7, 4.79], [5.68, 0.56, 5.46], [5.68, 2.85, 6.76], [7.95, 1.71, 7.46], [7.95, 3.98, 8.8], [5.68, 2.88, 9.42], [5.66, 0.61, 10.6], [7.98, 4.02, 11.55], [8.01, 1.68, 12.8], [5.68, 0.54, 13.01], [5.68, 0.46, 15.24], [8.08, 1.61, 15.46], [7.94, 3.9, 16.83], [5.67, 0.52, 17.63], [5.68, 2.81, 18.84], [7.95, 3.93, 19.49], [7.95, 1.66, 20.81], [5.68, 2.8, 21.5], [5.67, 0.53, 22.8], [7.95, 1.67, 23.48], [7.95, 3.93, 24.69], [5.68, 0.54, 25.48], [5.68, 5.07, 2.79], [7.95, 8.47, 3.58], [7.95, 6.21, 4.79], [5.68, 5.08, 5.48], [5.68, 7.36, 6.77], [7.95, 6.22, 7.47], [7.94, 8.5, 8.78], [5.68, 7.36, 9.43], [5.74, 5.15, 10.85], [7.9, 8.42, 11.44], [4.96, 6.27, 14.11], [5.83, 3.99, 14.12], [7.77, 6.15, 15.6], [7.89, 8.46, 16.78], [5.68, 5.09, 17.44], [5.67, 7.29, 18.84], [7.94, 8.44, 19.49], [7.94, 6.18, 20.81], [5.68, 7.32, 21.5], [5.68, 5.05, 22.8], [7.95, 6.18, 23.48], [7.95, 8.45, 24.69], [5.68, 5.05, 25.48], [10.22, 5.06, 2.79], [12.49, 8.47, 3.58], [12.49, 6.21, 4.79], [10.22, 5.08, 5.47], [10.22, 7.35, 6.76], [12.49, 6.22, 7.46], [12.5, 8.5, 8.77], [10.22, 7.34, 9.38], [10.17, 5.1, 10.82], [12.49, 8.5, 11.4], [12.15, 6.1, 12.69], [9.17, 6.17, 13.59], [10.4, 4.83, 14.95], [12.36, 6.16, 15.66], [12.49, 8.46, 16.81], [10.21, 5.01, 17.55], [10.21, 7.29, 18.83], [12.49, 8.44, 19.5], [12.49, 6.17, 20.82], [10.22, 7.32, 21.5], [10.22, 5.04, 22.8], [12.49, 6.18, 23.48], [12.49, 8.45, 24.69], [10.22, 5.05, 25.48], [6.98, 5.89, 13.41]]}, "notes_on_the_results": {"doubts": ["For Ni in place of Si, with one Si vacancy, at the boundary: in this narrow cell it can travel through its periodic image, by a closed row of displaced atoms or by leaving a part of itself behind, which is no lone defect's route. Such forms, and the hops whose proposed paths do so, were set aside. "]}, "run_times": ["search for forms and paths on the learned potential PET-MAD, 2 runs (167 atoms): 2,046 to 8,101 s each on 16 vCPUs (AMD EPYC, Intel Xeon).", "r²SCAN relaxations of forms, paths and saddles in the DFT code, 40 runs (167 atoms): 23 to 713 s each on one H100.", "force constants on the learned potential PET-MAD, from which DFT's optimiser starts, 36 runs (167 atoms): 46 to 342 s each on 8 vCPUs (AMD EPYC, AMD EPYC 9755, Intel Xeon).", "search for forms and paths on the learned potential PET-MAD, 26 runs (80 to 167 atoms): 3 to 2,625 s each on 8 vCPUs (AMD EPYC, AMD EPYC 9755, Intel Xeon).", "r²SCAN single point, with a search for lower electronic states, in the DFT code, 19 runs (80 to 168 atoms): 21 to 58 s each on one H100.", "PBEsol stresses of the perfect crystal, for its lattice, in the DFT code (3 atoms): 22 s on 16 vCPUs (AMD EPYC).", "PBEsol single point, with a search for lower electronic states, in the DFT code, 7 runs (167 to 168 atoms): 22 to 33 s each on one H100.", "RPBE stresses of the perfect crystal, for its lattice, in the DFT code (3 atoms): 25 s on 16 vCPUs (AMD EPYC).", "RPBE single point, with a search for lower electronic states, in the DFT code, 7 runs (167 to 168 atoms): 22 to 32 s each on one H100.", "r²SCAN relaxations of forms, paths and saddles in the DFT code, 9 runs (80 atoms): 364 to 2,047 s each on 8 vCPUs (AMD EPYC, AMD EPYC 9755, Intel Xeon 6975P-C).", "PBEsol single point, with a search for lower electronic states, in the DFT code, 4 runs (80 to 81 atoms): 102 to 208 s each on 8 vCPUs (AMD EPYC, AMD EPYC 9755).", "RPBE single point, with a search for lower electronic states, in the DFT code, 4 runs (80 to 81 atoms): 154 to 335 s each on 8 vCPUs (AMD EPYC 9755, Intel Xeon Platinum 8259CL).", "r²SCAN single point, with a search for lower electronic states, in the DFT code (81 atoms): 254 s on 8 vCPUs (AMD EPYC)."]}